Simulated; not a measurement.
{"formula": "MgRu4Sn6", "space_group": "I-42m", "property": "electric field gradients and quadrupole couplings", "method": {"name": "r²SCAN", "program": "dft", "known_error": "In our tests on 74 crystals, 83 quadrupole couplings of various elements lay typically 10% from the measured ones, and within 25% four times in five, though small ones can be far off."}, "notes": ["The gradients are for atoms at rest. Vzz is the tensor's principal value of largest size. A coupling is the size of eQVzz/h, for the isotope's tabulated quadrupole moment Q (Stone, IAEA, INDC(NDS)-0833, 2021). A site's number counts its element's sites in the structure's order.", "Spin–orbit coupling is left out, which can move the gradients at and beside Sn. In our tests it moved some heavy elements' by next to nothing, and Bi's in Bi₂Se₃ by over half."], "caution": "Some of these results are doubtful; see the notes after them.", "values": {"sites": {"Mg": {"Vzz_1e21_V_per_m2": 1.42, "asymmetry": 0.0, "Vzz_axis": "along c", "isotope": "25Mg", "quadrupole_coupling_size_MHz": 6.84, "highest_NQR_line_MHz": 2.05}, "Ru": {"Vzz_1e21_V_per_m2": 8.04, "asymmetry": 0.64, "isotope": "101Ru", "quadrupole_coupling_size_MHz": 89.5, "highest_NQR_line_MHz": 25.1}, "Sn1": {"Vzz_1e21_V_per_m2": -25.5, "asymmetry": 0.5}, "Sn2": {"Vzz_1e21_V_per_m2": -29.7, "asymmetry": 0.53}}}, "structure": {"cell": {"a": 6.771, "c": 10.004}, "sites": [["Mg", "2a", 0, 0, 0], ["Ru", "8i", 0.1708, 0.1708, 0.4203], ["Sn", "4c", 0, 0.5, 0], ["Sn", "8i", 0.1727, 0.1727, 0.7127]], "relaxed_in": "r²SCAN", "starting_structure": "a calculated one from the Alexandria database"}, "ground_state": {"method": "r²SCAN", "program": "dft", "energy_above_hull_meV_per_atom": 45, "magnetic_order": "none"}, "notes_on_the_results": {"notes": ["At Ru, Sn1 and Sn2, a coarser mesh of k-points may change the gradient by up to a quarter, or by 0.04 × 10²¹ V/m² where it is small."]}, "run_times": {"this_property": ["r²SCAN single point with electric field gradients (11 atoms, 800 k-points): 17 s on 16 vCPUs (AMD EPYC).", "r²SCAN single point with electric field gradients (11 atoms, 432 k-points): 28 s on 4 vCPUs (AMD EPYC).", "Together these used 6.4 vCPU-minutes."]}}